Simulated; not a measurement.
{"material": "amorphous Al₆₈Si₃₂ oxide", "family": "silicate glasses and oxynitrides", "design": {"base": "Al", "second": "Si", "second_percent": 32, "third": null, "third_percent": 0, "fourth": null, "fourth_percent": 0, "nitrogen": 0}, "nominal_atomic_percent": {"Al": 25.56, "O": 62.41, "Si": 12.03}, "method": "One cell of this glass, which learned potentials quenched from the melt and DFT then relaxed. One cell's values scatter about the glass's. Springs kept the hot anions from pairing. So fast a quench leaves more disorder than a real glass has, and the composition may really crystallise or unmix. VASP then calculated the cells in r²SCAN+rVV10 at one k-point, without spin. A learned potential proposes how the ions follow a strain or a field, and directions in which it slides are pinned. That can leave one cell's modulus a fifth too high. The moduli are Voigt's averages, an upper bound. Neighbours are counted within 1.32 times the cation's usual distance to its three nearest anions, and their means are over the cations. The mean bond length averages each kind of bond's median. The formation energy is from the elements' crystals and molecules, with no correction. The electrons' responses are plain r²SCAN's. The spectrum is of independent electrons on a finer mesh, with the empty bands raised by HSE06's shift. Tauc's line is fitted where α is 30,000 to 200,000 per cm, and no gap is given where it ends well below the cells' lowest transitions. The index is at 633 nm, from ε∞ in a finite field, with that spectrum's dispersion.", "check_against_measurements": {"summary": "Against measurements on dense films and bulk glasses of oxides and oxynitrides, this method's mean error, and its root-mean-square error in a change, were: density 1% low and 5% (45 cases); Young's modulus 18% low and 21% (29 cases); index 1% high and 3% (34 cases); dielectric constant κ 3% low and 37% (76 cases); Tauc gap 13% low and 23% (31 cases, and 1 with no value). Over amorphous materials of all sorts, they were 1% high and 2% for 50 bond lengths, and 1% high and 13% for 53 coordination numbers. No formation energy or thermal conductivity was compared.", "properties": {"density": {"bar": "met", "least_change_taken_as_resolved": "12%"}, "Young's modulus": {"bar": "missed, with an error in a change of 21% (23% among films), against a bar of 11% and 64% for predicting no change", "least_change_taken_as_resolved": "26%"}, "refractive index": {"bar": "missed, with an error in a change of 4.1% among films, against a bar of 3.5% and 19% for predicting no change", "least_change_taken_as_resolved": "7%"}, "dielectric constant κ": {"bar": "missed, with an error in a change of 37% (45% among films), against a bar of 15% and 90% for predicting no change", "least_change_taken_as_resolved": "57%"}, "Tauc gap": {"bar": "missed, with an error in a change of 23%, against a bar of 9% and 39% for predicting no change", "least_change_taken_as_resolved": "26%"}, "mean bond length": {"bar": "missed, with an error in a change of 2.7% among films, against a bar of 2% and 22% for predicting no change", "least_change_taken_as_resolved": "4%"}, "mean coordination number": {"bar": "missed, with an error in a change of 13% (15% among films), against a bar of 10% and 69% for predicting no change", "least_change_taken_as_resolved": "17%"}}}, "atoms_in_the_cell": {"Al": 26, "O": 63, "Si": 12}, "density_g_per_cm3": 2.836, "youngs_modulus_gpa": 120.74, "mean_coordination": 4.289, "mean_bond_length_angstrom": 1.748, "formation_energy_ev_per_atom": -3.098, "bulk_modulus_gpa": 81.664, "shear_modulus_gpa": 48.158, "failures": [], "structure_from_the_learned_potential": {"cubic_cell_side_angstrom": 10.634, "positions_angstrom": {"Al": [[4.573, 8.678, 5.128], [3.576, 2.027, 9.269], [7.615, 4.256, 4.612], [3.25, 9.437, 9.981], [3.388, 0.995, 1.605], [6.521, 6.798, 5.48], [9.553, 2.774, 2.571], [10.293, 8.596, 3.324], [6.834, 9.57, 6.883], [3.763, 10.614, 7.178], [9.434, 8.059, 6.367], [7.41, 1.802, 5.767], [3.5, 6.139, 1.548], [3.75, 5.962, 6.944], [2.401, 9.174, 2.58], [6.793, 1.144, 9.448], [0.923, 8.029, 0.587], [7.781, 0.196, 1.664], [4.275, 3.623, 1.305], [0.395, 9.33, 8.538], [0.815, 5.51, 5.636], [8.566, 7.622, 1.473], [2.801, 4.524, 4.22], [7.603, 9.544, 4.149], [6.312, 9.256, 9.962], [10.288, 5.3, 2.911]], "O": [[6.889, 2.587, 4.15], [5.86, 4.274, 1.732], [10.44, 0.026, 9.415], [5.004, 6.753, 2.112], [3.166, 0.212, 8.859], [3.662, 5.045, 0.101], [2.749, 6.138, 8.395], [5.284, 1.896, 9.338], [1.194, 8.703, 4.243], [0.187, 2.507, 10.1], [1.061, 5.192, 3.884], [0.612, 9.188, 1.893], [8.159, 6.277, 8.902], [7.538, 6.29, 1.519], [3.255, 2.3, 0.458], [4.815, 4.756, 7.553], [9.581, 8.3, 8.326], [6.7, 5.689, 3.92], [7.602, 7.957, 6.616], [6.885, 10.17, 8.517], [3.711, 9.032, 3.694], [9.92, 7.423, 0.13], [1.106, 5.062, 10.162], [0.021, 3.978, 1.681], [2.578, 5.655, 5.67], [0.583, 3.863, 6.12], [7.042, 5.052, 6.192], [3.53, 1.678, 6.803], [7.58, 0.07, 5.69], [2.436, 2.634, 4.49], [9.196, 8.893, 4.701], [2.855, 9.309, 6.333], [2.297, 7.401, 1.498], [8.436, 9.238, 2.327], [4.769, 1.216, 4.671], [2.708, 3.451, 8.794], [10.292, 1.809, 7.557], [4.749, 8.652, 9.726], [6.254, 2.546, 6.794], [10.615, 1.933, 3.61], [6.714, 0.233, 3.144], [0.348, 9.199, 6.75], [7.728, 8.31, 10.437], [8.383, 1.776, 9.327], [1.605, 8.667, 9.685], [4.356, 3.86, 5.024], [1.283, 0.481, 5.31], [10.169, 6.578, 5.95], [5.161, 9.79, 6.5], [6.975, 4.056, 8.754], [3.275, 4.613, 2.514], [4.843, 1.91, 2.223], [3.21, 9.991, 1.024], [9.852, 6.989, 2.657], [9.102, 4.473, 10.456], [6.691, 0.067, 0.316], [8.719, 2.967, 5.779], [6.328, 8.396, 4.501], [2.212, 0.632, 2.869], [8.96, 4.248, 3.454], [9.492, 4.263, 7.947], [4.822, 7.086, 6.021], [8.625, 1.656, 1.708]], "Si": [[6.207, 4.083, 7.321], [6.247, 5.744, 2.28], [2.614, 4.91, 9.428], [5.798, 1.555, 3.476], [3.877, 2.387, 5.41], [0.004, 3.996, 0.04], [1.446, 9.545, 5.597], [9.946, 1.514, 9.133], [8.398, 4.691, 9.03], [8.835, 7.552, 9.518], [9.977, 3.214, 6.82], [1.403, 1.438, 4.027]]}}, "structure_relaxed_by_dft": {"cubic_cell_side_angstrom": 10.621, "positions_angstrom": {"Al": [[4.573, 8.673, 5.123], [3.56, 2.02, 9.252], [7.608, 4.251, 4.615], [3.24, 9.418, 9.967], [3.378, 0.991, 1.6], [6.519, 6.795, 5.472], [9.537, 2.775, 2.571], [10.284, 8.588, 3.32], [6.832, 9.563, 6.876], [3.758, 10.595, 7.173], [9.426, 8.054, 6.357], [7.415, 1.802, 5.762], [3.481, 6.12, 1.546], [3.749, 5.962, 6.931], [2.402, 9.162, 2.578], [6.781, 1.144, 9.44], [0.916, 8.021, 0.592], [7.766, 0.198, 1.659], [4.272, 3.61, 1.293], [0.4, 9.311, 8.525], [0.826, 5.51, 5.625], [8.551, 7.621, 1.468], [2.8, 4.517, 4.211], [7.599, 9.535, 4.141], [6.299, 9.244, 9.951], [10.275, 5.301, 2.91]], "O": [[6.885, 2.588, 4.148], [5.855, 4.259, 1.735], [10.433, 0.015, 9.412], [4.978, 6.734, 2.126], [3.148, 0.208, 8.85], [3.659, 5.041, 0.09], [2.734, 6.136, 8.372], [5.269, 1.888, 9.316], [1.201, 8.672, 4.233], [0.188, 2.5, 10.094], [1.062, 5.178, 3.875], [0.611, 9.184, 1.894], [8.145, 6.274, 8.886], [7.516, 6.295, 1.519], [3.249, 2.297, 0.45], [4.803, 4.756, 7.555], [9.563, 8.3, 8.31], [6.694, 5.683, 3.922], [7.598, 7.952, 6.608], [6.883, 10.16, 8.512], [3.71, 9.044, 3.696], [9.906, 7.416, 0.13], [1.104, 5.057, 10.149], [0.019, 3.975, 1.685], [2.587, 5.66, 5.651], [0.605, 3.865, 6.127], [7.034, 5.053, 6.192], [3.528, 1.672, 6.8], [7.576, 0.071, 5.681], [2.435, 2.633, 4.489], [9.193, 8.891, 4.696], [2.862, 9.282, 6.327], [2.286, 7.388, 1.503], [8.427, 9.234, 2.323], [4.764, 1.217, 4.665], [2.695, 3.443, 8.772], [10.287, 1.799, 7.547], [4.738, 8.637, 9.699], [6.253, 2.548, 6.78], [10.596, 1.939, 3.617], [6.712, 0.234, 3.141], [0.353, 9.177, 6.741], [7.715, 8.304, 10.428], [8.372, 1.765, 9.313], [1.603, 8.65, 9.679], [4.359, 3.861, 5.015], [1.284, 0.468, 5.299], [10.162, 6.571, 5.937], [5.162, 9.786, 6.49], [6.963, 4.051, 8.755], [3.266, 4.591, 2.501], [4.833, 1.906, 2.216], [3.206, 9.973, 1.021], [9.837, 6.985, 2.653], [9.088, 4.47, 10.453], [6.667, 0.069, 0.318], [8.718, 2.974, 5.773], [6.323, 8.386, 4.491], [2.204, 0.635, 2.861], [8.949, 4.25, 3.453], [9.487, 4.256, 7.946], [4.823, 7.084, 6.021], [8.614, 1.657, 1.704]], "Si": [[6.197, 4.083, 7.319], [6.234, 5.736, 2.283], [2.607, 4.905, 9.407], [5.792, 1.556, 3.47], [3.876, 2.388, 5.409], [0.005, 3.991, 0.044], [1.453, 9.519, 5.586], [9.94, 1.504, 9.126], [8.388, 4.69, 9.024], [8.821, 7.55, 9.503], [9.98, 3.212, 6.816], [1.399, 1.438, 4.025]]}}, "run_times": ["melt and quench on the learned potential PET-MAD-S 1.6, 3 runs (101 atoms): 3,037 to 3,543 s each on 4 vCPUs (Intel Xeon).", "r²SCAN+rVV10 relaxation in VASP, 6 runs (96 to 101 atoms): 152 to 257 s each on 16 vCPUs (AMD EPYC, Intel Xeon).", "r²SCAN response to a field in VASP, 4 runs (96 to 101 atoms): 457 to 844 s each on 16 vCPUs (AMD EPYC, Intel Xeon).", "r²SCAN+rVV10 force constants in VASP, 4 runs (96 to 101 atoms): 263 to 536 s each on 16 vCPUs (AMD EPYC).", "r²SCAN+rVV10 elastic constants in VASP, 6 runs (96 to 101 atoms): 475 to 1,130 s each on 16 vCPUs (AMD EPYC).", "HSE06 levels in VASP, 4 runs (96 to 101 atoms): 110 to 150 s each on 16 vCPUs (AMD EPYC).", "r²SCAN optical spectrum in VASP, 4 runs (96 to 101 atoms): 323 to 640 s each on 16 vCPUs (AMD EPYC, Intel Xeon).", "r²SCAN response to a field in VASP (again, by damped steps, as the Born charges had missed their sum rule) (101 atoms): 939 s on 16 vCPUs (Intel Xeon).", "melt and quench on the learned potential PET-MAD-S 1.6 (with VASP's single points, to correct its pressure), 3 runs (96 to 101 atoms): 6,021 to 6,425 s each on 4 vCPUs (AMD EPYC)."]}